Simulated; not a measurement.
{"molecule": "1,3-C4H6", "what": "How 1,3-butadiene ionises, takes up an electron and breaks into ions, in the gas", "formula": "C4H6", "smiles": "C=CC=C", "about": "Each species is calculated as one molecule in vacuum, in its lowest form found. Molecules are chosen to fill series, and some have never been made.", "series": ["The ions of unsaturated hydrocarbons, in the gas", "Ions by the loss of C2H3 from unsaturated hydrocarbons, in the gas", "Ions by the loss of H from unsaturated hydrocarbons, in the gas"], "method": {"program": "PySCF 2.15.1, with density fitting. Our own code converges most of its orbitals, by direct minimisation, moves the atoms, and does some of its sums in a faster order.", "structures": "Relaxed in ωB97X-D3(BJ) and def2-TZVP (def2-SVP on C and H past 12 atoms), with core potentials beyond Kr, and with diffuse s and p functions for an anion. Differences of its forces gave the harmonic vibrations. Hirshfeld's charges and spins rest on spherical, spin-restricted Hartree–Fock atoms in their ground configurations, with fractional fillings.", "search": "A neutral's shapes, conformers and spins were searched with the learned potential OrbMol-v2, and then with DFT. Each ion was relaxed in its likely spins, first in def2-SVP, from the neutral's structure, from forms that the potential proposed and, with up to 8 atoms, from stretched and bent ones. It's the lowest form that any start reached, even if its bonds changed. Other isomers weren't searched for, and may lie lower.", "energies": "Differences of single points on those structures, with all electrons and scalar relativity (X2C), in x2c-TZVPPall with diffuse s, p and d functions (on H, x2c-TZVPall with a diffuse s). Each electronic state is the lowest found in ωB97X-D3(BJ), and the other methods start from it. Open shells are unrestricted, and so is a singlet where that was found to lower it. The main method is ωB97M-V, whose VV10 term is added after convergence, and B2GP-PLYP is a double hybrid. Each species has the spin that is lowest in ωB97M-V, unless all three other functionals put another lower. PBE0, and r²SCAN more so, tend to spread a hole or an extra electron too widely, which makes such ions too stable. An anion counts only if it holds its electron, in ωB97M-V and at its own structure, since the energy of one that doesn't depends on the basis.", "CCSD(T)": "On BHandHLYP's determinant of the same state, in x2c-QZVPPall with diffuse s to f functions (on H, x2c-TZVPPall with diffuse s and p). The empty orbitals are cut to the natural ones with fillings over about 10⁻⁴, and MP2 adds the rest. The valence is correlated, with the outer core of groups 1 to 12 and the filled d shell of groups 13 and 14. It isn't extrapolated to a complete basis.", "shared_terms": "Every method's value includes the same spin–orbit shift, from two-component X2C with Boettger's screening, in a split-valence basis, with 30% exact and 70% non-collinear Slater exchange, whose spin part is scaled where a transition metal's spin would otherwise change. In tests that scaling itself lowered a state by up to 0.14 eV (2% of an ionisation energy), and which states had it isn't recorded. The shift can also miss much of a degenerate level's lowering, which matters most in small radicals of heavy metals. Adiabatic values and thresholds are for 0 K, with the same unscaled zero-point energies. Vertical ones have none. An affinity is positive where the anion lies below the neutral.", "neutrals_whose_search_was_refined_in_PBE0-D3(BJ)_in_dft": ["1,3-C4H6", "C2H3"]}, "checks_against_measurements": ["On 58 measured vertical ionisation energies of main-group molecules (all closed-shell, and mostly halides, hydrides and organics), ωB97M-V is off by a mean of 0.14 eV (1.3%), which passes the limit of 3% that was set beforehand, as do its trends. Its mean signed error is -0.7%, and its largest is 0.64 eV. Its differences between related molecules are 8% off, and 123 of the 123 that are clearly not zero have the right sign. The other methods' mean errors are PBE0-D3(BJ) 2.6% on 58, r²SCAN-D4 3.9% on 58, B2GP-PLYP-D3(BJ) 1.5% on 58, CCSD(T) 0.8% on 57.", "On 34 measured adiabatic ionisation energies of main-group molecules (mostly small hydrides, halides and alkyls, and none of Ga, In, Sn or Zn), ωB97M-V is off by a mean of 0.16 eV (1.6%), which passes the limit of 3% that was set beforehand, as do its trends. Its mean signed error is -1.5%, and its largest is 0.49 eV. Its differences between related molecules are 6% off, and 62 of the 63 that are clearly not zero have the right sign. The other methods' mean errors are PBE0-D3(BJ) 2.0% on 52, r²SCAN-D4 2.6% on 52, B2GP-PLYP-D3(BJ) 1.4% on 52, CCSD(T) 0.7% on 52. Cases that ωB97M-V was probably fitted to don't count for it.", "On 16 measured thresholds of dissociative ionisation (of halomethanes, three hydrides and three carbonyls), ωB97M-V is off by a mean of 0.25 eV (2.1%), which passes the limit of 3% that was set beforehand, as do its trends. Its mean signed error is -2.1%, and its largest is 0.86 eV. Its differences between related molecules are 8% off, and 20 of the 21 that are clearly not zero have the right sign. The other methods' mean errors are PBE0-D3(BJ) 0.8% on 16, r²SCAN-D4 2.1% on 16, B2GP-PLYP-D3(BJ) 4.0% on 16, CCSD(T) 1.0% on 14.", "Vertical affinities and the other thresholds have no check of their own."], "check_of_the_search": "120 of these molecules, of up to 25 atoms, were drawn at random and calculated again from other starts, with twice the search. Of 63 main-group ones, 59 kept their ionisation energies and adiabatic affinity within 0.05 eV (about 0.5% of an ionisation energy), and in 1 a value changed by over 0.2 eV or only one search found the ion. Of 57 with a transition metal, 54 kept their ionisation energies and adiabatic affinity within 0.05 eV (about 0.5% of an ionisation energy), and in none a value changed by over 0.2 eV or only one search found the ion.", "check_in_a_second_code": "Psi4 1.11 repeated ωB97M-V's single points for 56 small molecules drawn at random, from its own first guess and with no search for the electronic state. Of 99 adiabatic ionisation energies and affinities, 88 agree within 0.02 eV (about 0.2% of an ionisation energy, or 1% of an affinity), and 9 differ by over 0.1 eV. In 8 of those Psi4's total energies are the higher, as they would be if it stopped in a higher state. The median difference is 0.3 meV. ", "ionisation": {"vertical_ionisation_energy": {"eV": {"ωB97M-V": 8.98, "PBE0-D3(BJ)": 8.9, "r²SCAN-D4": 8.85, "B2GP-PLYP-D3(BJ)": 9.03, "CCSD(T)": 9.28}, "agreement": "They agree on its sign, and span 0.43 eV (5% of ωB97M-V's).", "of_which_eV": {"spin–orbit": 0.0}}, "adiabatic_ionisation_energy": {"eV": {"ωB97M-V": 8.76, "PBE0-D3(BJ)": 8.68, "r²SCAN-D4": 8.62, "B2GP-PLYP-D3(BJ)": 8.81, "CCSD(T)": 9.03}, "agreement": "They agree on its sign, and span 0.41 eV (5% of ωB97M-V's).", "of_which_eV": {"zero-point": -0.02, "spin–orbit": 0.0}}, "the_ion's_relaxation_from_the_neutral's_structure_in_ωB97M-V_eV": -0.2, "the_orbital_that_is_emptied_in_ωB97M-V": {"percent_on": {"C 2p": 98}, "rms_radius_Å": 1.9, "without_that_electron_it_is_a": "doublet"}}, "attachment": {"notes": ["At the neutral's structure, 1,3-C4H6⁻ isn't bound in these calculations, so no vertical affinity is given.", "No form of 1,3-C4H6⁻ was found that holds its electron and lies less than 1 eV above 1,3-C4H6, in ωB97X-D3(BJ) and without zero-point energy."]}, "breaking": {"a_threshold_is": "The least energy that an electron has to bring, for two parts at rest in their lowest forms. An ion can appear later than that, since no barrier or rate of breaking is calculated, and attachment happens only at the molecule's resonances, which aren't calculated either. A negative threshold means that the step gives out energy. To break a bond into neutrals or an ion pair, an electron usually has to excite the molecule first, which can take several eV more than the energy given. Only the breaks that are listed were calculated, and another, such as one within a ligand or the loss of H2 or HX, may need less.", "breaks": [{"parts": [{"species": "C2H3", "name": "vinyl radical", "spins": {"C2H3": "doublet", "C2H3⁺": "singlet", "C2H3⁻": "singlet"}, "in_ωB97M-V_eV": {"adiabatic ionisation energy": 8.45, "adiabatic electron affinity": 0.7}}], "thresholds": [{"bond dissociation energy at 0 K": "1,3-C4H6 → C2H3 + C2H3", "eV": {"ωB97M-V": 4.93, "PBE0-D3(BJ)": 4.87, "r²SCAN-D4": 4.62, "B2GP-PLYP-D3(BJ)": 4.93, "CCSD(T)": 4.9}, "agreement": "They agree on its sign, and span 0.31 eV (6% of ωB97M-V's).", "of_which_eV": {"zero-point": -0.33, "spin–orbit": 0.0}}, {"dissociative ionisation": "e⁻ + 1,3-C4H6 → C2H3⁺ + C2H3 + 2 e⁻", "eV": {"ωB97M-V": 13.38, "PBE0-D3(BJ)": 13.57, "r²SCAN-D4": 13.38, "B2GP-PLYP-D3(BJ)": 13.5, "CCSD(T)": 13.53}, "agreement": "They agree on its sign, and span 0.19 eV (1% of ωB97M-V's).", "of_which_eV": {"zero-point": -0.38, "spin–orbit": 0.0}, "dissociation_energy_of_1,3-C4H6⁺_into_these_in_ωB97M-V_eV": 4.62}, {"dissociative attachment": "e⁻ + 1,3-C4H6 → C2H3⁻ + C2H3", "eV": {"ωB97M-V": 4.23, "PBE0-D3(BJ)": 4.35, "r²SCAN-D4": 4.16, "B2GP-PLYP-D3(BJ)": 4.33, "CCSD(T)": 4.24}, "agreement": "They agree on its sign, and span 0.19 eV (4% of ωB97M-V's).", "of_which_eV": {"zero-point": -0.35, "spin–orbit": 0.0}}, {"ion pair": "e⁻ + 1,3-C4H6 → C2H3⁺ + C2H3⁻ + e⁻", "eV": {"ωB97M-V": 12.68, "PBE0-D3(BJ)": 13.05, "r²SCAN-D4": 12.91, "B2GP-PLYP-D3(BJ)": 12.9, "CCSD(T)": 12.86}, "agreement": "They agree on its sign, and span 0.37 eV (3% of ωB97M-V's).", "of_which_eV": {"zero-point": -0.4, "spin–orbit": 0.0}}]}, {"parts": [{"species": "CH2CHCHCH", "spins": {"CH2CHCHCH": "doublet", "CH2CHCHCH⁺": "singlet", "CH2CHCHCH⁻": "singlet"}, "in_ωB97M-V_eV": {"adiabatic ionisation energy, to CH2CHCHCH⁺ (rearranged)": 6.84, "adiabatic electron affinity": 1.14}, "notes": ["CH2CHCHCH⁺ has 1 stretched or broken C–H bond (2.06 Å) and 1 new C–H contact at a bonding distance (1.09 Å).", "In the search's def2-SVP, the lowest form with the neutral's bonds is a triplet 1.8 eV higher, which may not be a minimum."]}, {"species": "H", "name": "hydrogen atom", "spins": {"H": "doublet", "H⁺": "singlet", "H⁻": "singlet"}, "in_ωB97M-V_eV": {"adiabatic ionisation energy": 13.45, "adiabatic electron affinity": 0.76}}], "thresholds": [{"bond dissociation energy at 0 K": "1,3-C4H6 → CH2CHCHCH + H", "eV": {"ωB97M-V": 4.76, "PBE0-D3(BJ)": 4.61, "r²SCAN-D4": 4.54, "B2GP-PLYP-D3(BJ)": 4.74, "CCSD(T)": 4.76}, "agreement": "They agree on its sign, and span 0.22 eV (5% of ωB97M-V's).", "of_which_eV": {"zero-point": -0.38, "spin–orbit": 0.0}}, {"dissociative ionisation": "e⁻ + 1,3-C4H6 → CH2CHCHCH⁺ (rearranged) + H + 2 e⁻", "eV": {"ωB97M-V": 11.61, "PBE0-D3(BJ)": 11.62, "r²SCAN-D4": 11.6, "B2GP-PLYP-D3(BJ)": 11.62, "CCSD(T)": 11.84}, "agreement": "They agree on its sign, and span 0.24 eV (2% of ωB97M-V's).", "of_which_eV": {"zero-point": -0.37, "spin–orbit": 0.0}, "dissociation_energy_of_1,3-C4H6⁺_into_these_in_ωB97M-V_eV": 2.85}, {"dissociative ionisation": "e⁻ + 1,3-C4H6 → CH2CHCHCH + H⁺ + 2 e⁻", "eV": {"ωB97M-V": 18.22, "PBE0-D3(BJ)": 18.25, "r²SCAN-D4": 18.15, "B2GP-PLYP-D3(BJ)": 18.31, "CCSD(T)": 18.36}, "agreement": "They agree on its sign, and span 0.21 eV (1% of ωB97M-V's).", "of_which_eV": {"zero-point": -0.38, "spin–orbit": 0.0}, "dissociation_energy_of_1,3-C4H6⁺_into_these_in_ωB97M-V_eV": 9.46}, {"dissociative attachment": "e⁻ + 1,3-C4H6 → CH2CHCHCH⁻ + H", "eV": {"ωB97M-V": 3.62, "PBE0-D3(BJ)": 3.65, "r²SCAN-D4": 3.61, "B2GP-PLYP-D3(BJ)": 3.66, "CCSD(T)": 3.66}, "agreement": "They agree on its sign, and span 0.05 eV (1% of ωB97M-V's).", "of_which_eV": {"zero-point": -0.42, "spin–orbit": 0.0}}, {"dissociative attachment": "e⁻ + 1,3-C4H6 → CH2CHCHCH + H⁻", "eV": {"ωB97M-V": 4.0, "PBE0-D3(BJ)": 4.03, "r²SCAN-D4": 3.86, "B2GP-PLYP-D3(BJ)": 4.23, "CCSD(T)": 4.04}, "agreement": "They agree on its sign, and span 0.37 eV (9% of ωB97M-V's).", "of_which_eV": {"zero-point": -0.38, "spin–orbit": 0.0}}, {"ion pair": "e⁻ + 1,3-C4H6 → CH2CHCHCH⁺ (rearranged) + H⁻ + e⁻", "eV": {"ωB97M-V": 10.84, "PBE0-D3(BJ)": 11.04, "r²SCAN-D4": 10.92, "B2GP-PLYP-D3(BJ)": 11.12, "CCSD(T)": 11.12}, "agreement": "They agree on its sign, and span 0.28 eV (3% of ωB97M-V's).", "of_which_eV": {"zero-point": -0.37, "spin–orbit": 0.0}}]}, {"parts": [{"species": "CH2CHCCH2", "spins": {"CH2CHCCH2": "doublet", "CH2CHCCH2⁺": "singlet", "CH2CHCCH2⁻": "singlet"}, "in_ωB97M-V_eV": {"adiabatic ionisation energy": 7.41, "adiabatic electron affinity": 0.69}}, {"species": "H", "name": "hydrogen atom", "spins": {"H": "doublet", "H⁺": "singlet", "H⁻": "singlet"}, "in_ωB97M-V_eV": {"adiabatic ionisation energy": 13.45, "adiabatic electron affinity": 0.76}}], "thresholds": [{"bond dissociation energy at 0 K": "1,3-C4H6 → CH2CHCCH2 + H", "eV": {"ωB97M-V": 4.2, "PBE0-D3(BJ)": 4.03, "r²SCAN-D4": 3.94, "B2GP-PLYP-D3(BJ)": 4.22, "CCSD(T)": 4.31}, "agreement": "They agree on its sign, and span 0.37 eV (9% of ωB97M-V's).", "of_which_eV": {"zero-point": -0.41, "spin–orbit": 0.0}}, {"dissociative ionisation": "e⁻ + 1,3-C4H6 → CH2CHCCH2⁺ + H + 2 e⁻", "eV": {"ωB97M-V": 11.61, "PBE0-D3(BJ)": 11.62, "r²SCAN-D4": 11.6, "B2GP-PLYP-D3(BJ)": 11.62, "CCSD(T)": 11.84}, "agreement": "They agree on its sign, and span 0.24 eV (2% of ωB97M-V's).", "of_which_eV": {"zero-point": -0.37, "spin–orbit": 0.0}, "dissociation_energy_of_1,3-C4H6⁺_into_these_in_ωB97M-V_eV": 2.85}, {"dissociative ionisation": "e⁻ + 1,3-C4H6 → CH2CHCCH2 + H⁺ + 2 e⁻", "eV": {"ωB97M-V": 17.65, "PBE0-D3(BJ)": 17.67, "r²SCAN-D4": 17.54, "B2GP-PLYP-D3(BJ)": 17.8, "CCSD(T)": 17.91}, "agreement": "They agree on its sign, and span 0.37 eV (2% of ωB97M-V's).", "of_which_eV": {"zero-point": -0.41, "spin–orbit": 0.0}, "dissociation_energy_of_1,3-C4H6⁺_into_these_in_ωB97M-V_eV": 8.89}, {"dissociative attachment": "e⁻ + 1,3-C4H6 → CH2CHCCH2⁻ + H", "eV": {"ωB97M-V": 3.5, "PBE0-D3(BJ)": 3.48, "r²SCAN-D4": 3.43, "B2GP-PLYP-D3(BJ)": 3.52, "CCSD(T)": 3.56}, "agreement": "They agree on its sign, and span 0.13 eV (4% of ωB97M-V's).", "of_which_eV": {"zero-point": -0.43, "spin–orbit": 0.0}}, {"dissociative attachment": "e⁻ + 1,3-C4H6 → CH2CHCCH2 + H⁻", "eV": {"ωB97M-V": 3.44, "PBE0-D3(BJ)": 3.45, "r²SCAN-D4": 3.26, "B2GP-PLYP-D3(BJ)": 3.71, "CCSD(T)": 3.59}, "agreement": "They agree on its sign, and span 0.45 eV (13% of ωB97M-V's).", "of_which_eV": {"zero-point": -0.41, "spin–orbit": 0.0}}, {"ion pair": "e⁻ + 1,3-C4H6 → CH2CHCCH2⁺ + H⁻ + e⁻", "eV": {"ωB97M-V": 10.84, "PBE0-D3(BJ)": 11.04, "r²SCAN-D4": 10.92, "B2GP-PLYP-D3(BJ)": 11.12, "CCSD(T)": 11.12}, "agreement": "They agree on its sign, and span 0.28 eV (3% of ωB97M-V's).", "of_which_eV": {"zero-point": -0.37, "spin–orbit": 0.0}}]}], "notes": ["In ωB97M-V the lowest dissociative ionisation here is e⁻ + 1,3-C4H6 → CH2CHCHCH⁺ (rearranged) + H + 2 e⁻, at 11.61 eV. It's the lowest in the other methods too.", "Of the thresholds given, the lowest whose ion keeps its own bonds is e⁻ + 1,3-C4H6 → CH2CHCCH2⁺ + H + 2 e⁻, at 11.61 eV.", "In ωB97M-V the lowest dissociative attachment here is e⁻ + 1,3-C4H6 → CH2CHCCH2 + H⁻, at 3.44 eV. Another is lower in B2GP-PLYP-D3(BJ) and CCSD(T)."]}, "structures": [{"species": "1,3-C4H6", "spin": "singlet", "in_ωB97X-D3(BJ)": {"parts": [{"part": "CH2", "count": 1, "distances_Å": {"C–H": [1.084, 1.086]}, "Hirshfeld_charge_e": 0.01}, {"part": "CH", "count": 1, "distances_Å": {"C–C": 1.33, "C–H": 1.088}, "Hirshfeld_charge_e": -0.01}, {"part": "CH", "count": 1, "distances_Å": {"C–C": 1.464, "C–H": 1.088}, "Hirshfeld_charge_e": -0.01}, {"part": "CH2", "count": 1, "distances_Å": {"C–C": 1.33, "C–H": [1.084, 1.086]}, "Hirshfeld_charge_e": 0.01}], "zero_point_energy_eV": 2.336, "atoms_Å": "C 0.000 0.000 0.000; C 1.013 0.135 -0.851; C 2.337 -0.456 -0.642; C 3.350 -0.319 -1.492; H 0.108 -0.569 0.919; H -0.967 0.451 -0.191; H 0.880 0.709 -1.766; H 2.469 -1.034 0.271; H 3.244 0.256 -2.408; H 4.316 -0.775 -1.304"}}, {"species": "1,3-C4H6⁺", "spin": "doublet", "⟨S²⟩_in_ωB97M-V": 0.79, "starts_relaxed": {"by the learned potential": 42, "by DFT": 2}, "in_ωB97X-D3(BJ)": {"parts": [{"part": "CH2", "count": 1, "distances_Å": {"C–H": [1.085, 1.086]}, "Hirshfeld_charge_e": 0.35, "Hirshfeld_spin": 0.42}, {"part": "CH", "count": 1, "distances_Å": {"C–C": 1.382, "C–H": 1.087}, "Hirshfeld_charge_e": 0.15, "Hirshfeld_spin": 0.08}, {"part": "CH", "count": 1, "distances_Å": {"C–C": 1.404, "C–H": 1.087}, "Hirshfeld_charge_e": 0.15, "Hirshfeld_spin": 0.08}, {"part": "CH2", "count": 1, "distances_Å": {"C–C": 1.382, "C–H": [1.085, 1.086]}, "Hirshfeld_charge_e": 0.35, "Hirshfeld_spin": 0.42}], "zero_point_energy_eV": 2.316, "atoms_Å": "C 0.000 0.000 0.000; C -0.979 -0.671 -0.709; C -1.629 -1.789 -0.165; C -2.607 -2.460 -0.874; H 0.504 0.866 -0.418; H 0.288 -0.324 0.996; H -1.251 -0.329 -1.704; H -1.356 -2.131 0.830; H -2.895 -2.137 -1.870; H -3.111 -3.325 -0.456"}}], "run_times": ["ωB97X-D3(BJ) relaxations of a neutral species, with its vibrations, and its single points in four functionals and with spin–orbit coupling, and its ions at that structure, its Hartree–Fock orbitals and its dipole in small fields, in PySCF, 5 runs (1 to 10 atoms): 6 to 602 s each on 4 vCPUs (AMD EPYC, Intel Xeon).", "CCSD(T) in a quadruple-zeta basis, in PySCF, 8 runs (9 to 10 atoms): 29 to 268 s each on 8 vCPUs (AMD EPYC, Intel Xeon).", "search over the ions' shapes, conformers and spins, with the learned potential OrbMol-v2, 4 runs (5 to 10 atoms): 47 to 86 s each on 4 vCPUs (AMD EPYC, Intel Xeon).", "ωB97X-D3(BJ) relaxations of a cation, with its vibrations, and its single points in four functionals and with spin–orbit coupling, in PySCF, 5 runs (1 to 10 atoms): 4 to 319 s each on 4 vCPUs (AMD EPYC, Intel Xeon).", "ωB97X-D3(BJ) relaxations of an anion, in PySCF (10 atoms): 63 s on 4 vCPUs (AMD EPYC).", "CCSD(T) in a quadruple-zeta basis, in PySCF, 6 runs (1 to 5 atoms): 4 to 20 s each on 4 vCPUs (AMD EPYC).", "ωB97X-D3(BJ) relaxations of an anion, with its vibrations, and its single points in four functionals and with spin–orbit coupling, in PySCF, 4 runs (1 to 9 atoms): 4 to 295 s each on 4 vCPUs (AMD EPYC).", "search over shapes, conformers and spins, with the learned potential OrbMol-v2, 2 runs (9 atoms): 27 to 36 s each on 4 vCPUs (AMD EPYC)."]}